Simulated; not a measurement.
{"formula": "Ba2Zn15In2", "space_group": "R-3m", "property": "relaxed structure and formation energy", "method": {"name": "r²SCAN", "program": "dft", "known_error": "On alloys and other crystals with few anions or none in our tests, it missed measured formation enthalpies by 0.05 eV per atom and volumes by 1.5% on average. Its competing phases and elements may have used any of our builds. Put on one zero, their energies agreed within 0.13 meV per atom in nine of ten, but about one magnetic run in fifty ended in another state."}, "notes": ["The hull is built from a list of measured and predicted phases of these elements, in the same method. Most of those were relaxed by a learned potential and then loosely by DFT, which in a few left the potential's cell as it was.", "The states at the Fermi level are averaged over about 0.1 eV.", "A label such as Zn1 counts that element's sites, in the structure's order.", "The formation energy is relative to bcc Ba, hcp Zn and tetragonal In.", "Our list of phases has no other structure of this formula, so none was compared."], "values": {"formation_energy_eV_per_atom": -0.16, "energy_above_hull_meV_per_atom": 116, "cohesive_energy_eV_per_atom": 1.79, "band_gap_eV": 0.0, "states_at_fermi_level_per_eV_per_atom": 0.2, "unenhanced_sommerfeld_coefficient_mJ_per_K2_per_mol_of_atoms": 0.46, "density_g_per_cm3": 7.07, "volume_Å3_per_atom": 18.35, "magnetic_order": "none", "dimensions_of_bonding": 3, "is_polar": false, "nearest_neighbours_Å": {"Zn–Zn": 2.67, "In–In": 2.82, "Ba–In": 3.26}, "neighbours": {"Ba": "1 In at 3.26 Å and 18 Zn at 3.35 to 3.62 Å", "Zn1": "8 Zn (4 at 2.68 and 4 at 2.75 Å), 2 In at 2.85 Å and 2 Ba at 3.62 Å [icosahedron]", "Zn2": "8 Zn at 2.68 to 2.92 Å, 2 In at 3.09 Å and 2 Ba at 3.35 Å [distorted icosahedron]", "Zn3": "8 Zn at 2.67 to 2.92 Å, 1 In at 2.94 Å and 3 Ba (1 at 3.35, 1 at 3.48 and 1 at 3.60 Å) [distorted icosahedron]", "In": "1 In at 2.82 Å, 12 Zn (3 at 2.85, 3 at 2.94 and 6 at 3.09 Å) and 1 Ba at 3.26 Å"}, "lowest_mixture_of_other_formulas": [{"formula": "BaZn13", "space_group": "Fm-3c", "share_of_atoms": 0.835, "formation_energy_eV_per_atom": -0.216, "structure_is_from": "the Materials Project"}, {"formula": "BaIn2", "space_group": "Imma", "share_of_atoms": 0.095, "formation_energy_eV_per_atom": -0.655, "structure_is_from": "the Materials Project"}, {"formula": "BaZnIn3", "space_group": "I4mm", "share_of_atoms": 0.07, "formation_energy_eV_per_atom": -0.479, "structure_is_from": "the Materials Project"}], "energy_above_that_mixture_meV_per_atom": 116}, "structure": {"cell": {"a": 9.415, "c": 13.621}, "sites": [["Ba", "6c", 0, 0, 0.3426], ["Zn", "9d", 0.5, 0, 0.5], ["Zn", "18f", 0.2926, 0, 0], ["Zn", "18h", 0.163, 0.837, 0.4925], ["In", "6c", 0, 0, 0.1035]], "relaxed_in": "r²SCAN", "before_relaxation": {"source": "a guess, made by putting other elements into a known structure and scaling its cell", "space_group": "R-3m", "cell": {"a": 9.477, "c": 13.674}, "sites": [["Ba", "6c", 0, 0, 0.3346], ["Zn", "9d", 0.5, 0, 0.5], ["Zn", "18f", 0.3009, 0, 0], ["Zn", "18h", 0.1601, 0.8399, 0.4862], ["In", "6c", 0, 0, 0.0988]]}}, "notes_on_the_results": {"notes": ["DFT reaches this structure both by itself and after a learned potential has taken the relaxation's first steps. No distortion of lower symmetry was looked for, except any that an order of spins or orbitals brings, so the crystal may be unstable against one.", "No lower state came from starting with parallel spins.", "Its electrons could fill whole bands, but these overlap the next by at least 0.98 eV."]}, "run_times": {"relaxation_and_ground_state": ["The learned potential PET-MAD, first guess at the structure, which DFT may not use (19 atoms): 13 s on 4 vCPUs (AMD EPYC).", "r²SCAN single point, 3 runs (19 atoms): from 24 s (108 k-points, light settings) to 48 s (32 k-points, spin-polarised) on 4 vCPUs (Intel Xeon), summing to 1.9 min.", "r²SCAN single point, 3 runs (19 atoms): from 16 s (108 k-points, spin-polarised, light settings) to 24 s (7×7×7 k-mesh) on 16 vCPUs (Intel Xeon), summing to 57 s.", "r²SCAN relaxation, 2 runs (19 atoms): 16 s (50 k-points, 4 steps) and 20 s (112 k-points, 5 steps) on 16 vCPUs (Intel Xeon).", "r²SCAN single point with band energies (19 atoms, 175 k-points, bands at 92 k-points): 39 s on 16 vCPUs (Intel Xeon).", "Together these used 44 vCPU-minutes."]}}